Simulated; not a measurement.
{"formula": "GaAl2As3", "space_group": "Cc", "property": "surface energy and band edges", "of": {"face": "(1 1 -1)", "terminations": ["GaAl, with 2 As at 0.43 Å and GaAl at 1.71 Å beneath it as cut", "2 As, with 2 Al at 0.43 Å beneath it as cut"]}, "method": {"name": "r²SCAN on a slab", "program": "dft"}, "notes": ["The cut breaks 7.5 Al–As (2.46 Å) and 3.7 Ga–As (2.46 Å) bonds per nm², for the two new faces together.", "The slab's two sides differ, so its energy and stress are their means, and any pair of numbers is in the order of the terminations.", "The slab is bare and stoichiometric. A learned potential (PET-OMat) chose its cut.", "The remaining notes are on the crystal's structure and ground state.", "The gap in r²SCAN is typically 20 to 30% too narrow, by our tests."], "caution": "Some of these results are doubtful; see the notes after them.", "structure": {"cell": {"a": 6.948, "b": 12.043, "c": 6.948, "beta": 109.41}, "sites": [["Ga", "4a", 0, 0.0831, 0], ["Al", "4a", 0.0001, 0.2499, 0.4999], ["Al", "4a", 0.4993, 0.0834, 0.4999], ["As", "4a", 0.3745, 0.4166, 0.1248], ["As", "4a", 0.3749, 0.2501, 0.6251], ["As", "4a", 0.3752, 0.0834, 0.125]], "relaxed_in": "r²SCAN", "starting_structure": "a calculated one from the Alexandria database", "slab": {"atoms": 36, "thickness_A": 15.4, "surface_cell": {"a": 6.95, "b": 8.03, "gamma": 73.2}}}, "values": {"mean_surface_energy_J_per_m2": null, "ionisation_energy_eV": null, "electron_affinity_eV": null}, "ground_state": {"method": "r²SCAN", "program": "dft", "energy_above_hull_meV_per_atom": 3, "magnetic_order": "none"}, "notes_on_the_results": {"notes": ["As cut, the slab has an electric field inside, from a polar cut or from charge that passes between its sides, and it wasn't relaxed. Another termination of this face needn't have one. Such a field tilts a slab's levels, and makes its energy depend on its thickness. So its figures are unreliable, and none is given as a value."], "on_the_method": {"known_error": "None applies, since it gives no value."}}, "run_times": {"this_property": ["The learned potential PET-OMat, first guess at the structure, which DFT may not use (12 atoms): 6 s on 4 vCPUs (AMD EPYC).", "The learned potential PET-OMat, screening and relaxations of candidate slabs, 5 runs (at most 128 atoms): from 27 s (1 face) to 4.4 min (15 faces) on 16 vCPUs, summing to 8.4 min.", "r²SCAN relaxation in a fixed cell, 4 runs (cell with vacuum): from 16 s (24 atoms, 9 k-points, 4 steps) to 91 s (108 atoms, 3 k-points, 4 steps) on 16 vCPUs (AMD EPYC), summing to 3.3 min.", "r²SCAN single point, 10 runs: from 11 s (12 atoms, 36 k-points) to 1.9 min (36 atoms, 9 k-points, cell with vacuum) on 4 vCPUs (AMD EPYC), summing to 5.8 min.", "r²SCAN single point, 19 runs: from 17 s (72 atoms, 2 k-points, cell with vacuum) to 3.7 min (72 atoms, 40 k-points, cell with vacuum) on 16 vCPUs (AMD EPYC), summing to 24 min.", "r²SCAN single point with band energies, 2 runs (cell with vacuum): 46 s (36 atoms, 9 k-points, bands at 20 k-points) and 4.6 min (108 atoms, 6 k-points, bands at 11 k-points) on 16 vCPUs (AMD EPYC).", "r²SCAN single point with band energies, 2 runs (12 atoms, bands at 1 k-point): 10 s (3×3×3 k-mesh) and 13 s (36 k-points) on 4 vCPUs (AMD EPYC).", "HSE06 single point with band energies (12 atoms, 36 k-points, bands at 1 k-point): 42 s on 16 vCPUs (Intel Xeon).", "HSE06 single point, 2 runs (cell with vacuum): 2.5 min (24 atoms, 4 k-points) and 31 min (72 atoms, 2 k-points) on 16 vCPUs (AMD EPYC).", "Together these used 20 vCPU-hours.", "These runs were for 8 cuts of its faces together."]}}